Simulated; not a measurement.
{"formula": "Tb2FeC4", "space_group": "Ibam", "property": "Bader charges", "method": {"name": "r²SCAN, with Bader's analysis of the density", "program": "our DFT code", "known_error": "In our tests on ten compounds of lanthanides with 4f in the core, our DFT code's charge on the lanthanide was 0.03 to 0.08 e higher than VASP's, and no other element's differed by more."}, "notes": ["Sites are numbered by element in the order of the structure's list, and are given only where an element's atoms differ by 0.05 e or more.", "A Bader charge is not an oxidation state: in a salt it's usually smaller, and in an alloy it also counts how the atoms share the space.", "Our own script averages the atoms' charges, and gives any maximum of the density on a bond between two like atoms of a non-metal or metalloid to those atoms.", "Electrons between the atoms, as in an electride, count as an atom's unless the density has a maximum there.", "The remaining notes are on the crystal's structure and ground state.", "Tb is calculated as trivalent, with its 4f electrons held in the core, so their moment and levels are left out. Its PAW file is pslibrary's, regenerated with an added f projector that was set by agreement with VASP.", "r²SCAN puts the magnetic metals Cr, Fe and Co too low in energy beside many of their compounds, so one that has been made can seem unstable, most of all where that element is among its competing phases."], "caution": "The crystal's structure or ground state is in some doubt; see the notes after the results.", "values": {"mean_charges_e": {"Tb": 1.81, "Fe": 0.62, "C": -1.06}, "charges_of_unlike_sites_e": {"C1": -0.95, "C2": -1.17}, "mean_basin_volumes_Å3": {"Tb": 15.2, "Fe": 11.4, "C": 12.3}}, "structure": {"cell": {"a": 7.459, "b": 9.692, "c": 5.031}, "sites": [["Tb", "8j", 0.1585, 0.3558, 0], ["Fe", "4a", 0, 0, 0.25], ["C", "8j", 0.1649, 0.0777, 0], ["C", "8j", 0.1638, 0.6279, 0]], "relaxed_in": "r²SCAN", "starting_structure": "a calculated one from the Materials Project"}, "ground_state": {"method": "r²SCAN", "program": "our DFT code", "energy_above_hull_meV_per_atom": 2, "magnetic_order_without_4f_moments": "antiferromagnetic"}, "notes_on_the_results": {"notes": ["The remaining notes are on the crystal's structure and ground state.", "DFT often gives a metal weak moments, outside its 4f shells, that the real one lacks, so this one's may not be real."]}, "run_times": {"this_property": ["Our DFT code, r²SCAN single point with Bader charges (28 atoms, 288 k-points, spin-polarised): 1.7 min on 16 vCPUs (AMD EPYC)."]}}